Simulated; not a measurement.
{"formula": "Ti2GeO6", "space_group": "P4_2/mnm", "property": "electronic permittivity and Born charges", "method": {"name": "HSE06 perturbation theory, with the ions held, on the structure from r²SCAN", "program": "dft", "known_error": "In our tests of HSE06 on 19 crystals without moments, the electronic permittivity was typically 2% from the measured one, and at worst 35% too low."}, "notes": ["The indices and the reflectance, at normal incidence, hold well below the gap and above the vibrations, and the polarisability is by Clausius and Mossotti's relation. A single permittivity is a mean over directions, and the single index and the reflectance follow from the mean electronic permittivity. The principal indices are listed lowest first, and the birefringence is their spread.", "Tensors have x along a and y in the plane of a and b, and a Born tensor is that of the atom at its site's listed position, with a row for each direction of the field. An element's sites are numbered in the structure's order.", "The remaining notes are on the crystal's structure and ground state.", "The gap in r²SCAN is typically 20 to 30% too narrow, by our tests."], "caution": "Some of these results are doubtful; see the notes after them.", "values": {"electronic_permittivity": 5.28, "refractive_index": 2.3, "principal_refractive_indices": [2.24, 2.24, 2.408], "birefringence": 0.168, "reflectance_below_the_gap": 0.155, "electronic_polarisability_Å3_per_formula_unit": 12.7, "electronic_permittivity_tensor": [[5.02, 0, 0], [0, 5.02, 0], [0, 0, 5.8]], "born_charges_e": [{"site": "Ti", "mean": 6.04, "tensor": [[5.68, 0.73, 0], [0.73, 5.68, 0], [0, 0, 6.78]]}, {"site": "Ge", "mean": 4.81, "tensor": [[4.71, 0.74, 0], [0.74, 4.71, 0], [0, 0, 5.01]]}, {"site": "O1", "mean": -2.81, "tensor": [[-2.42, -1.09, 0], [-1.09, -2.42, 0], [0, 0, -3.58]]}, {"site": "O2", "mean": -2.82, "tensor": [[-2.81, -1.44, 0.36], [-1.44, -2.81, 0.36], [0.39, 0.39, -2.85]]}]}, "structure": {"cell": {"a": 4.534, "c": 8.807}, "sites": [["Ti", "4e", 0, 0, 0.3344], ["Ge", "2a", 0, 0, 0], ["O", "4f", 0.2996, 0.2996, 0], ["O", "8j", 0.3077, 0.3077, 0.3385]], "relaxed_in": "r²SCAN", "starting_structure": "a calculated one from the Alexandria database"}, "ground_state": {"method": "r²SCAN", "program": "dft", "energy_above_hull_meV_per_atom": 34, "magnetic_order": "none"}, "notes_on_the_results": {"notes": ["The structure's stability wasn't tested in HSE06. In r²SCAN a vibration at Γ is imaginary, at 38i cm⁻¹."]}, "run_times": {"this_property": ["HSE06 single point (18 atoms, 32 k-points): 7 s on 16 vCPUs (AMD EPYC).", "HSE06 DFPT permittivity and Born charges with their ground state (18 atoms, 32 k-points): 8.9 min on 16 vCPUs (Intel Xeon).", "Together these used 2.4 vCPU-hours."]}}